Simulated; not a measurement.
{"formula": "Ba3Ir(CN)3", "space_group": "P6_3/m", "property": "Seebeck coefficient against doping and temperature", "of": {"carriers": "electrons"}, "method": {"name": "Boltzmann equation at a constant relaxation time, on r²SCAN's bands with spin–orbit coupling", "program": "The DFT code and BoltzTraP2 26.3.1", "known_error": "In our tests on 18 doped crystals with gaps under 1 eV in r²SCAN, it missed 76 measured coefficients by 24 μV/K in the median, and nine in ten by under 100. Our checks add no k-points between the lines that a note describes, so a value can occasionally be off by several times what they show, above all where many bands cross near an edge, as in a supercell."}, "notes": ["Each mass is that of one parabolic band with as many electrons and the same conductivity or Seebeck coefficient. Those are of the electrons alone, and count the undoped crystal's own among them.", "The values without an axis are for grains of all orientations side by side.", "While one sign of carrier conducts, the coefficient depends on how the relaxation time changes with energy, and not on its length. The second set of values has scattering in proportion to the density of states, which in doped crystals missed measurements by more, nearly always falling short, and sometimes had the wrong sign.", "The highest power factor is sought among the dopings of 10¹⁷ to 10²¹ per cm³ that give the coefficient the carriers' own sign, and leave the Fermi level within 0.5 eV of the gap.", "Doping only moves the Fermi level in the static crystal's bands, which is crude at 10²¹ per cm³. Phonon drag and polarons are left out, and whether the crystal can be so doped or so heated isn't calculated."], "caution": "Some of these results are doubtful; see the notes after them.", "structure": {"cell": {"a": 9.267, "c": 5.793}, "sites": [["Ba", "6h", 0.3757, 0.0715, 0.25], ["Ir", "2c", "1/3", "2/3", 0.25], ["C", "6h", 0.1477, 0.6994, 0.25], ["N", "6h", 0.0303, 0.7262, 0.25]], "relaxed_in": "r²SCAN", "starting_structure": "a calculated one from the Materials Project"}, "values": {"net_doping_per_cm3": [1e+18, 1e+19, 1e+20, 1e+21], "seebeck_coefficient_microvolt_per_K": {"300 K": [-447, -254, -92, -22], "600 K": [-514, -341, -158, -44], "900 K": [-253, -354, -204, -65]}, "seebeck_coefficient_with_scattering_by_density_of_states_microvolt_per_K": {"300 K": [-402, -211, -62, -9], "600 K": [-484, -293, -117, -14], "900 K": [-395, -332, -156, -19]}, "seebeck_coefficient_by_axis_microvolt_per_K": {"a": {"300 K": [-447, -253, -92, -22], "600 K": [-527, -341, -158, -42], "900 K": [-399, -376, -203, -59]}, "c": {"300 K": [-449, -255, -93, -26], "600 K": [-443, -342, -161, -55], "900 K": [154, -246, -209, -93]}}, "conductivity_over_relaxation_time_1e18_per_ohm_m_s": {"300 K": [0.044, 0.44, 4.2, 34], "600 K": [0.045, 0.42, 4.1, 33], "900 K": [0.19, 0.46, 4.0, 32]}, "conductivity_over_relaxation_time_by_axis_1e18_per_ohm_m_s": {"a": {"300 K": [0.057, 0.56, 5.4, 43], "600 K": [0.057, 0.54, 5.3, 42], "900 K": [0.21, 0.57, 5.1, 40]}, "c": {"300 K": [0.019, 0.19, 1.9, 16], "600 K": [0.021, 0.19, 1.8, 16], "900 K": [0.15, 0.23, 1.8, 16]}}, "undoped_seebeck_coefficient_microvolt_per_K": {"600 K": -280, "900 K": -206}, "undoped_seebeck_coefficient_with_scattering_by_density_of_states_microvolt_per_K": {"600 K": -583, "900 K": -398}, "undoped_seebeck_coefficient_by_axis_microvolt_per_K": {"a": {"600 K": -516, "900 K": -388}, "c": {"600 K": 297, "900 K": 226}}, "undoped_conductivity_over_relaxation_time_1e18_per_ohm_m_s": {"600 K": 0.012, "900 K": 0.18}, "undoped_conductivity_over_relaxation_time_by_axis_1e18_per_ohm_m_s": {"a": {"600 K": 0.012, "900 K": 0.19}, "c": {"600 K": 0.01, "900 K": 0.16}}, "undoped_carriers_of_each_sign_per_cm3": {"600 K": 2e+17, "900 K": 3.3e+18}, "fermi_level_above_the_conduction_band_bottom_eV": {"300 K": [-0.07, 0.0, 0.1, 0.46], "600 K": [-0.19, -0.07, 0.08, 0.45], "900 K": [-0.24, -0.15, 0.05, 0.44]}, "conductivity_mass_in_electron_masses": {"300 K": [0.64, 0.64, 0.67, 0.83], "600 K": [0.67, 0.67, 0.69, 0.84], "900 K": [0.69, 0.7, 0.71, 0.88]}, "seebeck_mass_in_electron_masses": {"300 K": [0.7, 0.7, 0.71, 0.75], "600 K": [0.71, 0.71, 0.71, 0.74], "900 K": [0.71, 0.71, 0.72, 0.74]}, "highest_power_factor_over_relaxation_time_1e10_W_per_m_K2_s": {"300 K": 3.8, "600 K": 10, "900 K": 18}, "doping_at_that_power_factor_per_cm3": {"300 K": 5e+19, "600 K": 1e+20, "900 K": 2e+20}, "seebeck_coefficient_at_that_power_factor_microvolt_per_K": {"300 K": -131, "600 K": -138, "900 K": -141}, "gap_of_these_bands_eV": 0.69}, "ground_state": {"method": "r²SCAN", "program": "dft", "energy_above_hull_meV_per_atom": 0, "magnetic_order": "none"}, "notes_on_the_results": {"notes": ["The undoped crystal's own electrons and holes change the coefficient by 10 μV/K or more up to 10¹⁸ per cm³ at 600 K and up to 10¹⁹ at 900 K, and the second set's often at heavier doping and lower temperature too. Those values hang on the gap, and on giving electrons and holes the same relaxation time. r²SCAN usually makes a gap too narrow. HSE06 gives these bands a gap of 1.15 eV.", "The bands have a gap of 0.69 eV, against a gap of 0.69 eV without spin–orbit coupling.", "Within 0.3 eV of their bottom, the conduction bands have minima at Γ (one valley).", "The sums count the calculated bands' states within 1.2 eV of the band edges, with BoltzTraP2's limit on the Fermi function's argument (fd._FD_XMAX) set to 60. For the second set, our script finds the mean squared velocity at each energy in bins of 0.005 meV, on up to eight randomly shifted k-meshes.", "BoltzTraP2 interpolated the bands from 284 k-points that symmetry leaves distinct, and misses further points near the edges by about 2 meV. The crystal's lattice planes lie up to 8.0 Å apart, so each k-point near a band edge was put on a line of 16 across the zone, at right angles to those planes. As a check, the sums were repeated with lines of half as many, with other random shifts. That changes the given tables of Seebeck coefficients and conductivities by 4% or less, with a coefficient's size taken as at least 86 μV/K and at most 500.", "The undoped values hang on the gap, and the coefficient above all on the assumption that electrons and holes have the same relaxation time. At 300 K so few carriers cross the gap that they aren't given.", "The remaining notes are on the crystal's structure and ground state.", "At its size, the gap in r²SCAN is typically 20 to 40% too narrow, by our tests, and can be under half the real one."]}, "run_times": {"this_property": ["r²SCAN+SOC single point with band energies, 3 runs (20 atoms, 80 k-points): from 24 s (bands at 16 k-points) to 9.2 min (bands at 235 k-points) on 16 vCPUs, summing to 11 min.", "BoltzTraP2, band interpolation and Boltzmann transport, 2 runs (20 atoms, 7 bands): 4 s (284 irreducible k-points) and 4 s (92 irreducible k-points) on 4 vCPUs (AMD EPYC).", "BoltzTraP2, band interpolation and search for valleys (20 atoms, 7 bands, 55 irreducible k-points): 2 s on 4 vCPUs (AMD EPYC).", "Together these used 2.8 vCPU-hours."]}}